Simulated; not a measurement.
{"formula": "YbOs2Al10", "space_group": "Cmcm", "property": "relaxed structure and formation energy", "method": {"name": "r²SCAN", "program": "dft", "known_error": "On alloys and other crystals with few anions or none in our tests, it missed measured formation enthalpies by 0.05 eV per atom and volumes by 1.5% on average."}, "notes": ["A learned potential took the relaxation's first steps, and DFT finished it. No distortion of lower symmetry was looked for, except any that an order of spins or orbitals brings, so the crystal may be unstable against one.", "The values with spin–orbit coupling rest on a further run, with no atom moved. All the others leave it out.", "The hull is built from a list of measured and predicted phases of these elements, in the same method. Most of those were relaxed by a learned potential and then loosely by DFT, which in a few left the potential's cell as it was.", "In our tests the cohesive energies of 22 transition metals missed by 0.4 eV per atom on average, and a compound carries its elements' errors in proportion.", "The states at the Fermi level are averaged over about 0.1 eV.", "A label such as Al1 counts that element's sites, in the structure's order.", "The formation energy is relative to fcc Yb, hcp Os and fcc Al.", "Our list of phases has no other structure of this formula, so none was compared.", "r²SCAN binds trivalent Yb too weakly, by about 0.6 eV for each Yb atom beyond its usual error, and divalent YbCl₂ by 0.4, in our tests against measurement. It also puts Yb's filled 4f levels too high, which narrows the gap of a compound of divalent Yb or closes it."], "caution": "Some of these results are doubtful; see the notes after them.", "structure": {"cell": {"a": 9.055, "b": 10.203, "c": 9.074}, "sites": [["Yb", "4c", 0, 0.1247, 0.25], ["Os", "8d", 0.25, 0.25, 0], ["Al", "8e", 0.2236, 0, 0], ["Al", "8f", 0, 0.1565, 0.5999], ["Al", "8f", 0, 0.3763, 0.0473], ["Al", "8g", 0.1518, 0.6303, 0.25], ["Al", "8g", 0.2234, 0.3644, 0.25]], "relaxed_in": "r²SCAN", "before_relaxation": {"source": "a measured one from the Crystallography Open Database", "space_group": "Cmcm", "cell": {"a": 9.1, "b": 10.185, "c": 9.112}, "sites": [["Yb", "4c", 0, 0.1272, 0.25], ["Os", "8d", 0.25, 0.25, 0], ["Al", "8e", 0.2238, 0, 0], ["Al", "8f", 0, 0.1554, 0.5997], ["Al", "8f", 0, 0.3759, 0.0452], ["Al", "8g", 0.1533, 0.6304, 0.25], ["Al", "8g", 0.22, 0.3634, 0.25]]}}, "values": {"formation_energy_eV_per_atom": -0.479, "energy_above_hull_meV_per_atom": 0, "cohesive_energy_eV_per_atom": 4.65, "band_gap_eV": 0.0, "states_at_fermi_level_per_eV_per_atom": 0.44, "unenhanced_sommerfeld_coefficient_mJ_per_K2_per_mol_of_atoms": 1.03, "density_g_per_cm3": 6.52, "volume_Å3_per_atom": 16.12, "magnetic_order": "none", "formation_energy_with_spin_orbit_eV_per_atom": -0.475, "band_gap_with_spin_orbit_eV": 0.0, "states_at_fermi_level_with_spin_orbit_per_eV_per_atom": 0.63, "dimensions_of_bonding": 3, "is_polar": false, "nearest_neighbours_Å": {"Os–Al": 2.56, "Al–Al": 2.61, "Yb–Al": 3.15}, "neighbours": {"Yb": "14 Al at 3.15 to 3.30 Å and 4 Os at 3.45 Å", "Os": "10 Al at 2.56 to 2.73 Å and 2 Yb at 3.45 Å [icosahedron]", "Al1": "2 Os at 2.56 Å, 8 Al at 2.70 to 2.86 Å and 2 Yb at 3.30 Å", "Al2": "8 Al at 2.61 to 2.91 Å, 2 Os at 2.62 Å and 2 Yb at 3.18 and 3.19 Å [distorted icosahedron]", "Al3": "8 Al at 2.61 to 3.03 Å, 2 Os at 2.64 Å and 1 Yb at 3.16 Å", "Al4": "9 Al at 2.64 to 3.03 Å, 2 Os at 2.73 Å and 1 Yb at 3.15 Å", "Al5": "2 Os at 2.56 Å, 8 Al at 2.64 to 2.86 Å and 1 Yb at 3.17 Å"}, "lowest_mixture_of_other_formulas": [{"formula": "Os4Al13", "space_group": "C2/m", "share_of_atoms": 0.654, "formation_energy_eV_per_atom": -0.501, "structure_is_from": "the Materials Project"}, {"formula": "YbAl4", "space_group": "Imma", "share_of_atoms": 0.192, "formation_energy_eV_per_atom": -0.311, "structure_is_by_analogy": true}, {"formula": "YbAl3", "space_group": "Pm-3m", "share_of_atoms": 0.154, "formation_energy_eV_per_atom": -0.387, "structure_is_from": "the Materials Project"}], "energy_above_that_mixture_meV_per_atom": -32}, "measured": ["Measured at an unlisted temperature: a = 9.100 Å, b = 10.185 Å and c = 9.112 Å (Zhang et al., Inorganic Chemistry, 2014; COD 4338170). The relaxed volume is 0.7% smaller. In the measured cell, the relaxed fractional coordinates put every atom within 0.04 Å of its measured place.", "Measured: volume 16.24 Å³/atom (293 K, diffraction)."], "notes_on_the_results": {"notes": ["The relaxed crystal is itself among the listed phases, one from the Materials Project, and the Materials Project or the COD lists a sample in its space group.", "No lower state came from starting with parallel or opposed spins.", "Spin–orbit coupling's change in the states at the Fermi level is so large that it may come from a sharp peak in the density of states, and is then unreliable."]}, "run_times": {"relaxation_and_ground_state": ["The learned potential PET-MAD, first guess at the structure, which DFT may not use (26 atoms): 13 s on 4 vCPUs (AMD EPYC).", "r²SCAN single point (26 atoms, 32 k-points, spin-polarised): 2.9 min on 4 vCPUs (AMD EPYC).", "r²SCAN single point, 10 runs: from 12 s (26 atoms, 96 k-points, light settings) to 5.5 min (52 atoms, 48 k-points, spin-polarised, light settings) on 16 vCPUs (AMD EPYC), summing to 18 min.", "r²SCAN relaxation (26 atoms, 108 k-points, 7 steps): 1.7 min on 16 vCPUs (AMD EPYC).", "r²SCAN single point with band energies (26 atoms, 108 k-points, bands at 109 k-points): 35 s on 16 vCPUs (AMD EPYC).", "r²SCAN single point with density of states (26 atoms, 64 k-points, 512-point k-mesh for the density of states): 21 s on 16 vCPUs (AMD EPYC).", "r²SCAN+SOC single point with density of states (26 atoms, 64 k-points, 512-point k-mesh for the density of states): 6.1 min on 16 vCPUs (AMD EPYC).", "Together these used 7.5 vCPU-hours."]}}